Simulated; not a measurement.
{"title": "Zn dissolved in Ni₂Al₃", "series": ["Guests in Ni₂Al₃, on the Al site", "Guests in Ni₂Al₃, on the Ni site", "Zn in intermetallic compounds, on a host atom's site"], "method": "Plane-wave PAW DFT in our DFT code, in a neutral periodic cell of the ideal crystal, of fixed size, at 0 K, with no zero-point energy or spin–orbit coupling. The learned potential PET-MAD-S 1.6 proposed starting structures, and gives none of the values. r²SCAN relaxed them with quicker settings: a 2×2×2 k-mesh, a smearing of 0.2 eV, coarser grids, larger cores for a host's late metals, and plane waves that fade out around 390 eV. r²SCAN's energies are single points at those structures, on a 6×6×6 mesh (interpolated from a coarser one) with that cutoff at 510 eV and a search for lower electronic and magnetic states, and are extrapolated from a smearing of 0.1 eV to none. PBEsol, RPBE and optB86b-vdW gave single points on the coarse mesh, with spin only where r²SCAN has moments and with those structures stretched to each one's own lattice, and take r²SCAN's correction for the mesh.", "definitions": "A solution energy is that of putting one guest atom in the crystal, and is positive where that costs energy. The guest comes from hexagonal close-packed Zn. A removed host atom goes to a reservoir at either of two limits. Each is where the host meets that pure element (face-centred cubic Ni; face-centred cubic Al) or, if that comes first, where the other element's vacancies cost nothing. Each method has its own limits, which are named as in r²SCAN. These are outer bounds, which ignore antisites, the host's other compounds and any that the guest would form. A relaxation volume is by how much the defect would swell the crystal at a fixed shape (which the bulk modulus also assumes), from the cell's pressure. The strain energy is roughly what that swelling would take off the solution energy, and hasn't been taken off. A route's highest saddle includes the making of any vacancy, and so is its activation energy in equilibrium, along its easiest direction. Routes and sites that aren't listed aren't compared, and may be lower.", "known_errors": "These solution energies haven't been checked against measurements. In compounds, activation energies were on average 51% off the measured ones, and 9 of 10 were too high. That misses our mark for the values. In tests, a final mesh 1.6 times as dense moved 9 solution energies by 0.03 eV on average (0.9% of their size, and 0.06 eV at most). Cells of twice the size moved 15 solution energies by 0.05 eV on average (1.4% of their size, and 0.19 eV at most). VASP in our DFT code's place moved 9 solution energies by 0.01 eV on average (0.3% of their size, and 0.03 eV at most).", "doubts": ["Some of these results are doubtful; see the notes after them."], "host": {"name": "Ni₂Al₃", "structure": "Ni₂Al₃ type", "space_group": "P-3m1 (164)", "r²SCAN lattice constants, Å": [4.005, 4.005, 4.869], "r²SCAN bulk modulus, GPa": 145, "supercell": "90 sites, at least 11.96 Å from their images", "formation energy, eV per atom": {"r²SCAN": -0.64, "PBEsol": -0.62, "RPBE": -0.6, "optB86b-vdW": -0.62}, "r²SCAN mean Bader charges, e": {"Ni": -2.75, "Al": 1.83}, "r²SCAN chemical potentials, in eV from the pure elements'": {"Ni-rich": {"Ni": 0.0, "Al": -1.06}, "Al-rich": {"Ni": -1.6, "Al": 0.0}}}, "sites": {"on the Ni site": {"solution energy, eV": {"against pure Ni": {"r²SCAN": 1.35, "PBEsol": 1.39, "RPBE": 1.4, "optB86b-vdW": 1.42}, "Ni-rich": {"r²SCAN": 1.35, "PBEsol": 1.39, "RPBE": 1.4, "optB86b-vdW": 1.42}, "Al-rich": {"r²SCAN": -0.25, "PBEsol": -0.16, "RPBE": -0.09, "optB86b-vdW": -0.12}}, "agreement": "r²SCAN, PBEsol, RPBE and optB86b-vdW put its value against pure Ni from 1.35 to 1.42 eV, a spread of 5% of r²SCAN's value.", "in r²SCAN": {"guest's nearest atoms' distances, Å": {"Al": [2.5, 2.5, 2.53, 2.53, 2.53, 2.64, 2.64, 2.64], "Ni": [2.68, 2.68, 2.68]}, "guest's Bader charge, e": -1.51, "guest's Bader volume, Å³": 20.5, "guest's moment, μB": 0.0, "relaxation volume, Å³": 5.6, "those distances in the perfect crystal, Å": {"Al": [2.42, 2.42, 2.42, 2.42, 2.44, 2.52, 2.52, 2.52], "Ni": [2.72, 2.72, 2.72]}, "guest's distance from the site, Å": 0.01, "largest move of a host atom, Å": 0.13, "strain energy of the fixed cell, eV": 0.01, "atoms around the guest (x y z from it, Å)": "Al 0.00 0.00 2.50; Al 0.00 0.00 -2.50; Al 2.07 1.20 -0.82; Al 0.00 -2.39 -0.82; Al -2.07 1.20 -0.82; Al 0.00 2.43 1.03; Al -2.11 -1.22 1.03; Al 2.11 -1.22 1.03; Ni -1.98 -1.14 -1.40; Ni 0.00 2.28 -1.40; Ni 1.98 -1.14 -1.40"}}, "on the Al site": {"solution energy, eV": {"against pure Al": {"r²SCAN": 0.84, "PBEsol": 0.78, "RPBE": 0.77, "optB86b-vdW": 0.78}, "Ni-rich": {"r²SCAN": -0.22, "PBEsol": -0.26, "RPBE": -0.22, "optB86b-vdW": -0.25}, "Al-rich": {"r²SCAN": 0.84, "PBEsol": 0.78, "RPBE": 0.77, "optB86b-vdW": 0.78}}, "agreement": "r²SCAN, PBEsol, RPBE and optB86b-vdW put its value against pure Al from 0.77 to 0.84 eV, a spread of 8% of r²SCAN's value.", "in r²SCAN": {"guest's nearest atoms' distances, Å": {"Ni": [2.45, 2.47, 2.56, 2.56, 2.56], "Al": [2.67, 2.67, 2.67, 2.86, 2.86, 2.86]}, "guest's Bader charge, e": -0.03, "guest's Bader volume, Å³": 14.8, "guest's moment, μB": 0.0, "relaxation volume, Å³": -0.4, "those distances in the perfect crystal, Å": {"Ni": [2.42, 2.44, 2.52, 2.52, 2.52], "Al": [2.73, 2.73, 2.73, 2.88, 2.88, 2.88]}, "guest's distance from the site, Å": 0.02, "largest move of a host atom, Å": 0.05, "strain energy of the fixed cell, eV": 0.0, "atoms around the guest (x y z from it, Å)": "Ni 0.00 0.00 -2.45; Ni 0.00 0.00 2.47; Ni -2.03 1.17 -1.04; Ni 2.03 1.17 -1.04; Ni 0.00 -2.34 -1.04; Al -1.97 1.13 1.41; Al 1.97 1.13 1.41; Al 0.00 -2.27 1.41; Al 0.00 2.30 -1.70; Al -1.99 -1.15 -1.70; Al 1.99 -1.15 -1.70", "each Wyckoff site's energy over the lowest, with the quicker settings, eV": [["1a", 0.04], ["2d", 0.0]]}}}, "compared": {"Ni-rich": {"lowest of these sites": {"r²SCAN": "Al site", "PBEsol": "Al site", "RPBE": "Al site", "optB86b-vdW": "Al site"}, "each route's highest saddle over the guest on its lowest site, eV": {"by Ni vacancies": {"r²SCAN": 6.52, "PBEsol": 6.43, "RPBE": 6.06, "optB86b-vdW": 6.24}, "by Al vacancies": {"r²SCAN": 2.95, "PBEsol": 2.74, "RPBE": 2.45, "optB86b-vdW": 2.55}}, "lowest of these routes": {"r²SCAN": "by Al vacancies", "PBEsol": "by Al vacancies", "RPBE": "by Al vacancies", "optB86b-vdW": "by Al vacancies"}}, "Al-rich": {"lowest of these sites": {"r²SCAN": "Ni site", "PBEsol": "Ni site", "RPBE": "Ni site", "optB86b-vdW": "Ni site"}, "each route's highest saddle over the guest on its lowest site, eV": {"by Ni vacancies": {"r²SCAN": 3.35, "PBEsol": 3.23, "RPBE": 2.95, "optB86b-vdW": 3.03}, "by Al vacancies": {"r²SCAN": 5.1, "PBEsol": 4.72, "RPBE": 4.3, "optB86b-vdW": 4.49}}, "lowest of these routes": {"r²SCAN": "by Ni vacancies", "PBEsol": "by Ni vacancies", "RPBE": "by Ni vacancies", "optB86b-vdW": "by Ni vacancies"}}}, "notes_on_the_results": {"doubts": ["The route by Ni vacancies has doubts, which its own record lists.", "The route by Al vacancies has doubts, which its own record lists."]}, "run_times": ["r²SCAN relaxation of the perfect supercell, in our DFT code (90 atoms): 26 s on 16 vCPUs (AMD EPYC).", "r²SCAN single points at the full cutoff, on the fine mesh with a search for lower electronic states, and on the coarse mesh, in our DFT code, 3 runs (90 atoms): 25 to 44 s each on one H100.", "single points in PBEsol, RPBE, optB86b-vdW, in our DFT code, 3 runs (90 atoms): 9 to 11 s each on one H100.", "relaxations of a reference crystal or molecule in each functional, in our DFT code, 8 runs (1 to 5 atoms): 6 to 34 s each on 8 vCPUs (AMD EPYC, Intel Xeon).", "a search for single sites' forms with the learned potential PET-MAD-S 1.6, which only proposes structures, 2 runs (90 atoms): 48 to 95 s each on 4 vCPUs (AMD EPYC, Intel Xeon).", "r²SCAN relaxations of one site, in our DFT code, 2 runs (90 atoms): 31 to 68 s each on 8 vCPUs (AMD EPYC 9755)."]}